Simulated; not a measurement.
{"formula": "Cs2AgBiCl6", "space_group": "Fm-3m", "property": "relaxed structure and ground state", "method": {"name": "revPBE+D3", "program": "dft", "in_general": "The crystal is relaxed with density functional theory in a plane-wave PAW code, using revPBE+D3, with spin. That is revPBE, a GGA functional, with the D3(BJ) correction for dispersion forces. DFT starts from a learned potential's guess (PET-MAD or PET-OMat) where that lies near the starting structure, and from the starting structure too where the guess goes far. A few collinear magnetic orders are tried wherever a moment survives, and the relaxation keeps the starting symmetry unless such an order lowers it. All this is at 0 K, for perfectly ordered crystals, without zero-point energy, spin–orbit coupling or a Hubbard U.", "caveats": ["Spin–orbit coupling, which is left out, may narrow this gap. In our tests on 266 insulators with bismuth, pooled over methods from PBE and r²SCAN to hybrids and G₀W₀, it took 0.45 eV off the gap in the median, and up to 1.7."]}, "values": {"volume_Å3_per_atom": 32.12, "density_g_per_cm3": 4.11, "formation_energy_eV_per_atom": -1.477, "band_gap_eV": 1.88, "least_direct_gap_eV": 2.83, "magnetic_order": "none"}, "structure": {"cell": {"a": 10.871}, "sites": [["Cs", "8c", 0.25, 0.25, 0.25], ["Ag", "4a", 0, 0, 0], ["Bi", "4b", 0.5, 0.5, 0.5], ["Cl", "24e", 0.2499, 0, 0]], "relaxed_in": "revPBE+D3", "starting_structure": "a measured one from the Crystallography Open Database", "before_relaxation": {"space_group": "Fm-3m", "cell": {"a": 10.793}, "sites": [["Cs", "8c", 0.25, 0.25, 0.25], ["Ag", "4a", 0, 0, 0], ["Bi", "4b", 0.5, 0.5, 0.5], ["Cl", "24e", 0.2522, 0, 0]]}}, "measured": ["Measured at an unlisted temperature: a = 10.793 Å (Gao et al., RSC Advances, 2024; COD 7249637). The relaxed volume is 2.2% larger. In the measured cell, the relaxed fractional coordinates put every atom within 0.03 Å of its measured place."], "notes_on_the_results": {"notes": ["Relaxed Cs₂AgBiCl₆: space group Fm-3m, 10 atoms in the primitive cell, 32.12 Å³ per atom, 4.11 g/cm³", "Neighbours: Cs has 12 Cl at 3.84 Å [CsCl₁₂ cuboctahedron]. Ag has 6 Cl at 2.72 Å [AgCl₆ octahedron]. Bi has 6 Cl at 2.72 Å [BiCl₆ octahedron]. Cl has 1 Ag at 2.72 Å, 1 Bi at 2.72 Å (Ag–Cl–Bi 180°) and 4 Cs at 3.84 Å.", "Formation energy: −1.477 eV per atom, from bcc Cs (space group Im-3m), fcc Ag (space group Fm-3m), rhombohedral Bi (space group R-3m) and Cl₂ molecules.", "Magnetism: no moments survive from a start with parallel spins.", "Band gap (revPBE+D3): 1.88 eV, indirect, from X to L. The least direct gap is 2.83 eV, at a point near k = (0.75, 0.5, 0.25). Spin–orbit coupling, which is left out, may narrow this gap. In our tests on 266 insulators with bismuth, pooled over methods from PBE and r²SCAN to hybrids and G₀W₀, it took 0.45 eV off the gap in the median, and up to 1.7. Here k is in the reciprocal axes of the conventional cell."]}, "run_times": {"this_calculation": ["revPBE+D3 single point, 2 runs (10 atoms): 3 s (5×5×5 k-mesh) and 5 s (3×3×3 k-mesh, spin-polarised) on 4 vCPUs (AMD EPYC).", "revPBE+D3 relaxation (10 atoms, 3×3×3 k-mesh, 5 steps): 10 s on 4 vCPUs (Intel Xeon).", "revPBE+D3 single point with band energies, 3 runs (10 atoms, 3×3×3 k-mesh): from 3 s (bands at 14 k-points) to 7 s (bands at 22 k-points) on 4 vCPUs, summing to 15 s.", "s-dftd3, D3 dispersion energies at several volumes (10 atoms): 1 s on 4 vCPUs (AMD EPYC).", "Together these used 2.3 vCPU-minutes."]}}